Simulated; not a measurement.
{"title": "HCl replacing OH on (*O)₃Si(OH), with H₂O as the proton's relay, on α-cristobalite SiO₂(101) with 4.9 single silanols per nm²", "sort": "exchange of an end group", "process": "chemical etching, by neutral molecules or atoms in a vacuum, with no ions, light or solvent", "equation": "(*O)₃Si(OH) + HCl(g) + H₂O(g) → (*O)₃SiCl + H₂O(g) + H₂O(g)", "notation": "A star marks an atom that is bound to the rest of the solid, a dot a dangling bond, and (g) one molecule or atom in the gas.", "surface": "α-cristobalite SiO₂(101) with 4.9 single silanols per nm².", "molecules": ["HCl, hydrogen chloride", "H₂O, water"], "series": [{"series": "A molecule breaks one of a surface atom's bonds (the proton's relay: H₂O; the surface: α-cristobalite SiO₂(101) with 4.9 single silanols per nm²; the site: 1; the bond: to OH; the atom's end groups: (OH); the atom's bonds to the solid: 3)", "what_changes": "the etchant", "here": "HCl"}, {"series": "A molecule breaks one of a surface atom's bonds (the etchant: HCl; the surface: α-cristobalite SiO₂(101) with 4.9 single silanols per nm²; the site: 1; the bond: to OH; the atom's end groups: (OH); the atom's bonds to the solid: 3)", "what_changes": "the proton's relay", "here": "H₂O"}, {"series": "A molecule breaks one of a surface atom's bonds (the etchant: HCl; the proton's relay: H₂O; the atom's end groups: (OH); the atom's bonds to the solid: 3; the kind of bond: an end group's)", "what_changes": "the surface and its site", "here": "α-cristobalite SiO₂(101) with 4.9 single silanols per nm²; site 1; (*O)₃Si(OH); bond to OH"}], "method": {"slab": "The slab was cut from the bulk crystal, with two sheets of tetrahedra. Its lowest layers are held at the bulk's places, and their cut bonds are capped with H. Its top was annealed with the learned potential PET-MAD-S 1.6, and r²SCAN+rVV10 then chose among several forms. For this record DFT relaxed all but the 40 held atoms of the slab's 112 (Si₃₂H₁₆O₆₄), in a periodic cell of 12.86 by 12.86 Å at 99° (1.63 nm²) that is 25 Å high.", "dft": "Plane-wave PAW DFT, with a cutoff of 540 eV (around which the plane waves fade out), the Γ point alone, Gaussian smearing of 0.01 eV and a dipole correction. Each gas is one molecule in a box, at the same cutoff. Structures were converged on r²SCAN+rVV10's own forces, to 0.03 eV/Å unless a doubt says otherwise, by our optimiser, in which a learned potential only chooses the next point. Each energy is then a single point with a search for lower electronic states, magnetic ones included. The values in HSE06-D3(BJ), rev-vdW-DF2, RPBE and ωB97M-V are such single points on r²SCAN+rVV10's structures, and not those methods' own minima or saddles. RPBE has no dispersion term, so can put a state that dispersion binds, as it does a large adsorbed molecule, far too high.", "search": "Paths were searched with the potential PET-MAD (PET-MAD-S 1.6, learned from r²SCAN without spin), with D3(BJ) added. From 1 choice of reacting atoms it relaxed 168 poses with the bonds half made, tried to climb from 21 of them to saddles, and drove the bonds from 16 other starts, and found 11 paths, repeats included. 7 of the lowest paths were then tried in DFT. The record gives one that runs downhill from the gas if there is one, and otherwise the lowest, preferring those without side reactions. Each saddle has a negative curvature in DFT, and was followed down on both sides. A lower path, or another reaction altogether, may exist. Any barrier between the gas and the path's start wasn't searched for in DFT. Beside those counts, a second search from 40 new starts, with another learned potential, offered DFT two further paths. The lowest product was also sought by a second search, from new starts. Adsorbed forms were then sought again, by 234 relaxations on PET-MAD, this time also keeping those in which a proton passes to a base. DFT relaxed none of the new forms.", "clusters": "A value “on a cluster” is the slab's in ωB97M-V, plus the named method's less ωB97M-V's on H7ClO5Si, which is cut from each structure around the reacting atoms, with H on its 3 cut bonds. A gas is its own cluster. Those runs are the DFT code's, all-electron and scalar-relativistic, with the functionals in x2c-TZVPPall with added diffuse functions, and with no counterpoise correction. CCSD(T) is on restricted Hartree–Fock orbitals, with a frozen core and frozen natural orbitals, in x2c-TZVPPall, and MP2 adds the step to x2c-QZVPPall with diffuse functions, without extrapolating. Whatever the cluster leaves out, such as most of a molecule's binding by dispersion, stays the hybrid's. As a test of the cut, the change from r²SCAN+rVV10 to ωB97M-V in the reaction energy differs by 0.01 eV between cluster and slab, or 6% of that value.", "zero_point_terms": "They are harmonic, from the vibrations of 11 atoms at and around the reacting bonds, with all the others held.", "warnings": "The optimiser's points go through the program's interface for dynamics, which can warn of a trajectory's energy whenever the search jumps to an unrelated structure. A real change of electronic state at a given structure shows against its single point, and is then listed as a doubt."}, "known_errors": ["Where 17 saddles from the same search were set against experiments, mostly for small molecules on silicon and metals, r²SCAN+rVV10's energy from the gas was off by 0.38 eV on average (70% of their mean size), and too low in 16. Against seven measured activation energies of eliminations from silanes, halodisilanes and germanes in the gas, r²SCAN+rVV10 with zero-point terms was off by 0.18 eV on average (8%), and missed our mark on the changes between like reactions (0.28 eV off, or about 100% of their mean size). On those molecules ωB97M-V (7%) and CCSD(T) (5%) met our marks. The highest step of one atom's removal didn't predict the measured activation energies of eight whole etches of Si and SiO₂, and missed our mark. Three of those, all by halogens or their atoms, had a stage for which no path to a stable product was found, and the other five were off by 0.8 eV on average (about 80%).", "In a random 44 steps with a whole barrier, a harder search from another seed moved that by a mean 0.04 eV (3%), and lowered no highest saddle by over 0.05 eV, but in two it found only a barrier 0.3 or 0.5 eV (5 or 48%) higher. Of eight with a partial or stray path, it lowered one by 1.05 eV (75% of those barriers' mean). Of 11 with no barrier, it gave a saddle in one. ", "Energies are electronic ones, extrapolated to no smearing, with no zero-point, thermal or entropy terms and no spin–orbit coupling. They hold for this slab and coverage, and the slab's size wasn't varied for this case.", "A lower adsorbed form may still lie nearby. "], "doubts": ["Some of these results are doubtful; see the notes after them."], "reacting_bonds": {"mechanism_searched": "The reacting Si atom gains Cl, and the O atom from which it parts gains H. The proton goes by way of H₂O, which takes it and gives up one of its own.", "site_and_mechanism": "by a relay", "bonds_to_form": ["Si81–Cl113", "O115–H114", "O105–H116"], "bonds_to_break": ["Cl113–H114", "O115–H116", "Si81–O105"]}, "outcome": "One saddle was found on the path. The step's largest rise is from the adsorbed complex to the products apart.", "values": [{"quantity": "barrier, for a later part of the step", "definition": "The energy of the saddle less that of the adsorbed complex. The path itself starts 1.20 eV above the latter, and no barrier between those two was calculated.", "eV": {"r²SCAN+rVV10": 1.4, "CCSD(T) on a cluster": 1.16, "HSE06-D3(BJ)": 1.4, "rev-vdW-DF2": 1.41, "RPBE": 1.26, "ωB97M-V": 1.16}, "agreement": "The slab's 4 methods with dispersion span 0.25 eV, or 18% of r²SCAN+rVV10's value.", "zero_point_term_to_add_eV": {"r²SCAN+rVV10": -0.02}}, {"quantity": "saddle's energy from the gas, for a later part of the step", "definition": "The energy of the saddle less that of the reactants apart. It's negative where the saddle lies below the gas's level.", "eV": {"r²SCAN+rVV10": 0.0, "CCSD(T) on a cluster": 0.21, "HSE06-D3(BJ)": 0.05, "rev-vdW-DF2": 0.12, "RPBE": 0.81, "ωB97M-V": 0.08}, "agreement": "The slab's 4 methods with dispersion span 0.12 eV.", "zero_point_term_to_add_eV": {"r²SCAN+rVV10": 0.24}}, {"quantity": "reverse barrier, for a part of the step", "definition": "The energy of the saddle less that of the path's end.", "eV": {"r²SCAN+rVV10": 0.34, "CCSD(T) on a cluster": 0.45, "HSE06-D3(BJ)": 0.37, "rev-vdW-DF2": 0.37, "RPBE": 0.59, "ωB97M-V": 0.37}, "agreement": "The slab's 4 methods with dispersion span 0.03 eV, or 9% of r²SCAN+rVV10's value.", "zero_point_term_to_add_eV": {"r²SCAN+rVV10": 0.03}}, {"quantity": "largest rise", "definition": "Each method's own largest rise from one state to a later one, between the reactants and the products, among the states that it calculated. In r²SCAN+rVV10 it's from the adsorbed complex to the products apart.", "eV": {"r²SCAN+rVV10": 1.6, "CCSD(T) on a cluster": 1.18, "HSE06-D3(BJ)": 1.46, "rev-vdW-DF2": 1.47, "RPBE": 1.26, "ωB97M-V": 1.27}, "agreement": "The slab's 4 methods with dispersion span 0.33 eV, or 21% of r²SCAN+rVV10's value.", "zero_point_term_to_add_eV": {"r²SCAN+rVV10": -0.21}}, {"quantity": "adsorption energy", "definition": "The energy of the adsorbed complex less that of the reactants apart. It's negative where the gas binds, and includes a proton's move to a base. Only places near the reacting sites were searched.", "eV": {"r²SCAN+rVV10": -1.4, "CCSD(T) on a cluster": -0.95, "HSE06-D3(BJ)": -1.35, "rev-vdW-DF2": -1.28, "RPBE": -0.45, "ωB97M-V": -1.08}, "agreement": "The slab's 4 methods with dispersion agree on the sign, and span 0.32 eV, or 23% of r²SCAN+rVV10's value. RPBE, without dispersion, has the same sign as r²SCAN+rVV10.", "zero_point_term_to_add_eV": {"r²SCAN+rVV10": 0.25}}, {"quantity": "reaction energy", "definition": "The energy of the products apart less that of the reactants apart. It's negative where the step releases energy. The surface after was relaxed from this path's end, and may not be in its lowest form.", "eV": {"r²SCAN+rVV10": 0.2, "CCSD(T) on a cluster": 0.23, "HSE06-D3(BJ)": 0.11, "rev-vdW-DF2": 0.19, "RPBE": 0.13, "ωB97M-V": 0.19}, "agreement": "The slab's 4 methods with dispersion agree on the sign, and span 0.09 eV, or 45% of r²SCAN+rVV10's value. RPBE, without dispersion, has the same sign as r²SCAN+rVV10.", "zero_point_term_to_add_eV": {"r²SCAN+rVV10": 0.04}}, {"quantity": "reaction energy before anything leaves", "definition": "The energy of the path's end less that of the reactants apart.", "eV": {"r²SCAN+rVV10": -0.34, "CCSD(T) on a cluster": -0.24, "HSE06-D3(BJ)": -0.32, "rev-vdW-DF2": -0.24, "RPBE": 0.22, "ωB97M-V": -0.29}, "agreement": "The slab's 4 methods with dispersion agree on the sign, and span 0.10 eV, or 29% of r²SCAN+rVV10's value. RPBE, without dispersion, has the opposite sign to r²SCAN+rVV10.", "zero_point_term_to_add_eV": {"r²SCAN+rVV10": 0.2}}, {"quantity": "desorption energy of what leaves", "definition": "The energy of the products apart less that of the path's end. It includes the surface's relaxation afterwards, and no barrier to it was searched for.", "eV": {"r²SCAN+rVV10": 0.54, "CCSD(T) on a cluster": 0.46, "HSE06-D3(BJ)": 0.43, "rev-vdW-DF2": 0.43, "RPBE": -0.09, "ωB97M-V": 0.48}, "agreement": "The slab's 4 methods with dispersion agree on the sign, and span 0.11 eV, or 20% of r²SCAN+rVV10's value. RPBE, without dispersion, has the opposite sign to r²SCAN+rVV10.", "zero_point_term_to_add_eV": {"r²SCAN+rVV10": -0.16}}], "notes": ["In the adsorbed complex a proton is already shared or has passed to a base, and no other bond has changed. That is the lowest state found before the highest saddle.", "A separate search over sites and conformers found no product of this equation alone that lies more than 0.05 eV below this path's.", "No rate is given, since the barrier or the vibrations that were calculated don't support one."], "states": {"about": "All of these are r²SCAN+rVV10's, unless a key names another method. An atom's number is its place in the cell, and a bonded neighbour is any atom within about 1.3 times the sum of the covalent radii, which at a saddle can be a mere contact. Energies count from the surface before the step, with any arriving gas far away. An imaginary wavenumber is from DFT's curvature along a direction that the optimiser's model gave, so its size is a lower limit. Stiff vibrations are the harmonic ones above 1300 cm⁻¹, of the atoms around the reacting bonds alone. A slab's gap and edges are those of the whole thin slab at its k-points, surface states and underside included, so they aren't the material's own. Where a molecule has no bound empty level, its LUMO is a state of its box. The dipole is the whole cell's, and is positive where its positive end is on top.", "in_order": [{"state": "the surface before the step", "is": "a minimum", "lengths_Å": {"Si81–O105": 1.63}, "stiff_vibrations_per_cm": [3800], "bonded_neighbours_Å": {"Si81": "O85 1.62, O78 1.62, O57 1.62, O105 1.63", "O105": "H109 0.96, Si81 1.63"}, "bader_charges_e": {"Si81": 3.35, "O105": -1.45}, "gap_eV": {"r²SCAN+rVV10": 6.72, "HSE06-D3(BJ)": 7.77}, "band_edges_from_the_vacuum_eV": {"r²SCAN+rVV10": {"highest_filled": -8.31, "lowest_empty": -1.59}, "HSE06-D3(BJ)": {"highest_filled": -9.17, "lowest_empty": -1.4}}, "dipole_e_Å": -0.08}, {"state": "the first arriving gas", "is": "a molecule of HCl", "lengths_Å": {"Cl113–H114": 1.28}, "stiff_vibrations_per_cm": [2974], "bonded_neighbours_Å": {"Cl113": "H114 1.28", "H114": "Cl113 1.28"}, "bader_charges_e": {"Cl113": -0.29, "H114": 0.29}, "homo_lumo_gap_eV": {"r²SCAN+rVV10": 7.77, "HSE06-D3(BJ)": 8.29}}, {"state": "the second arriving gas", "is": "a molecule of H₂O", "lengths_Å": {"O115–H116": 0.96}, "stiff_vibrations_per_cm": [1642, 3811, 3913], "bonded_neighbours_Å": {"O115": "H116 0.96, H117 0.96", "H116": "O115 0.96"}, "bader_charges_e": {"O115": -1.13, "H116": 0.57}, "homo_lumo_gap_eV": {"r²SCAN+rVV10": 7.22, "HSE06-D3(BJ)": 7.97}}, {"state": "the adsorbed complex", "is": "a minimum off the path, the lowest that was found before the step's heavy atoms react, which may lie at another site", "energy_eV": -1.4, "lengths_Å": {"O115–H114": 1.0, "Cl113–H114": 4.44, "O115–H116": 1.04, "H116–O105": 1.46, "Cl113–H109": 1.92}, "stiff_vibrations_per_cm": [1305, 1650, 1777, 2344, 2831, 2873, 3096], "bonded_neighbours_Å": {"O105": "H109 1.02, Si81 1.64", "H109": "O105 1.02", "Cl113": "none", "H114": "O115 1.00", "O115": "H114 1.00, H117 1.01, H116 1.04", "H116": "O115 1.04"}, "bader_charges_e": {"O105": -1.47, "H109": 0.63, "Cl113": -0.72, "H114": 0.67, "O115": -1.24, "H116": 0.67, "sum over the atoms from the gas": 0.05}, "gap_eV": {"r²SCAN+rVV10": 5.39, "HSE06-D3(BJ)": 6.22}, "dipole_e_Å": -0.49}, {"state": "the path's start", "is": "a minimum", "energy_eV": -0.19, "lengths_Å": {"Si81–Cl113": 2.25, "O115–H114": 0.98, "O105–H116": 1.03, "Cl113–H114": 3.67, "O115–H116": 1.53, "Si81–O105": 1.87}}, {"state": "the saddle", "is": "a saddle", "energy_eV": 0.0, "lengths_Å": {"Si81–Cl113": 2.1, "O115–H114": 0.97, "O105–H116": 0.98, "Cl113–H114": 3.02, "O115–H116": 1.79, "Si81–O105": 2.38}, "angles_deg": {"H114–Cl113–Si81": 106, "O105–Si81–Cl113": 74, "Cl113–H114–O115": 97, "H116–O115–H114": 103, "O115–H116–O105": 170, "Si81–O105–H116": 117}, "imaginary_wavenumber_per_cm": 106, "stiff_vibrations_per_cm": [1630, 1654, 3413, 3733, 3820, 3870], "bonded_neighbours_Å": {"Si81": "O85 1.61, O57 1.63, O78 1.64, Cl113 2.10", "O105": "H109 0.96, H116 0.98", "Cl113": "Si81 2.10", "H114": "O115 0.97", "O115": "H117 0.96, H114 0.97", "H116": "O105 0.98"}, "bader_charges_e": {"Si81": 3.29, "O105": -1.22, "Cl113": -0.77, "H114": 0.61, "O115": -1.17, "H116": 0.63}, "gap_eV": {"r²SCAN+rVV10": 6.37, "HSE06-D3(BJ)": 7.35}, "dipole_e_Å": 0.11}, {"state": "the path's end", "is": "a minimum", "energy_eV": -0.34, "lengths_Å": {"Si81–Cl113": 2.05, "O115–H114": 0.97, "O105–H116": 0.97, "Cl113–H114": 2.96, "O115–H116": 1.95, "Si81–O105": 4.15}, "stiff_vibrations_per_cm": [1649, 1669, 3613, 3737, 3859, 3876], "bonded_neighbours_Å": {"Si81": "O85 1.60, O57 1.61, O78 1.61, Cl113 2.05", "O105": "H109 0.96, H116 0.97", "Cl113": "Si81 2.05", "H114": "O115 0.97", "O115": "H117 0.96, H114 0.97", "H116": "O105 0.97"}, "bader_charges_e": {"Si81": 3.3, "O105": -1.18, "Cl113": -0.79, "H114": 0.6, "O115": -1.17, "H116": 0.61}, "gap_eV": {"r²SCAN+rVV10": 5.6, "HSE06-D3(BJ)": 6.76}, "dipole_e_Å": 0.09}, {"state": "the surface after the step", "is": "a minimum", "lengths_Å": {"Si81–Cl113": 2.04}, "bonded_neighbours_Å": {"Si81": "O85 1.61, O78 1.61, O57 1.61, Cl113 2.04", "Cl113": "Si81 2.04"}, "bader_charges_e": {"Si81": 3.3, "Cl113": -0.78}, "gap_eV": {"r²SCAN+rVV10": 6.66, "HSE06-D3(BJ)": 7.72}, "band_edges_from_the_vacuum_eV": {"r²SCAN+rVV10": {"highest_filled": -8.24, "lowest_empty": -1.58}, "HSE06-D3(BJ)": {"highest_filled": -9.12, "lowest_empty": -1.4}}, "dipole_e_Å": -0.13}, {"state": "the first leaving gas", "is": "a molecule of H₂O", "lengths_Å": {"O105–H116": 0.96}, "stiff_vibrations_per_cm": [1641, 3809, 3912], "bonded_neighbours_Å": {"O105": "H116 0.96, H109 0.96", "H116": "O105 0.96"}, "bader_charges_e": {"O105": -1.13, "H116": 0.57}, "homo_lumo_gap_eV": {"r²SCAN+rVV10": 7.22, "HSE06-D3(BJ)": 7.97}}, {"state": "the second leaving gas", "is": "a molecule of H₂O", "lengths_Å": {"O115–H114": 0.96}, "stiff_vibrations_per_cm": [1641, 3812, 3913], "bonded_neighbours_Å": {"H114": "O115 0.96", "O115": "H117 0.96, H114 0.96"}, "bader_charges_e": {"H114": 0.57, "O115": -1.13}, "homo_lumo_gap_eV": {"r²SCAN+rVV10": 7.22, "HSE06-D3(BJ)": 7.97}}]}, "structures": {"about": "Positions in Å of the reacting groups and the atoms that hold them, with the vacuum along +z. The minima and saddles are r²SCAN+rVV10's. The slab is periodic in its plane, so two bonded atoms may be printed a cell apart.", "the path's start": "O57 5.30 11.14 11.88; O78 3.96 13.19 12.26; Si81 5.17 12.36 13.02; O85 6.39 13.42 12.91; O105 6.18 11.35 14.23; H109 6.86 10.84 13.75; Cl113 3.90 12.56 14.86; H114 4.76 9.01 15.26; O115 4.99 9.76 15.84; H116 5.70 10.73 14.90; H117 4.17 10.20 16.07", "the saddle": "O57 5.36 11.14 11.92; O78 3.76 13.11 12.36; Si81 5.10 12.38 12.95; O85 6.21 13.54 12.85; O105 6.88 11.62 14.34; H109 7.65 11.42 13.80; Cl113 4.22 11.91 14.79; H114 5.35 9.23 15.60; O115 6.15 9.56 16.02; H116 6.71 10.83 14.89; H117 5.86 10.00 16.83", "the path's end": "O57 5.27 11.20 11.65; O78 3.68 13.14 12.40; Si81 5.05 12.37 12.74; O85 6.28 13.39 12.83; O105 8.16 10.85 15.03; H109 8.98 10.68 15.51; Cl113 4.75 11.55 14.60; H114 5.48 8.94 15.79; O115 6.18 9.19 16.39; H116 7.51 10.29 15.49; H117 5.74 9.65 17.11"}, "notes_on_the_results": {"doubts": ["The path's start lies 1.20 eV above the adsorbed complex. No path up to it was converged, so a higher saddle may lie there.", "At the path's start Cl113–H114 and O115–H116 parted already. No saddle was located for that, and one may lie higher."]}, "run_times": ["search for the step's paths with the learned potential PET-MAD and D3(BJ) (117 atoms): 4,892 s on 16 vCPUs (Intel Xeon).", "starts for a second search with the learned potential PET-MAD and D3(BJ) (117 atoms): 328 s on 8 vCPUs (Intel Xeon).", "searches for saddles and their ends with a learned potential, and not DFT (117 atoms): 99 s on one shared H100.", "single points on a second search's paths with the learned potential PET-MAD and D3(BJ) (117 atoms): 431 s on 4 vCPUs (AMD EPYC).", "r²SCAN+rVV10 relaxation, with the learned potential PET-MAD choosing the steps, 13 runs (111 to 117 atoms): 34 to 218 s each on 16 vCPUs (AMD EPYC, Intel Xeon).", "r²SCAN+rVV10 single point, with a search for lower electronic states, 16 runs (111 to 117 atoms): 40 to 85 s each on 16 vCPUs (AMD EPYC, Intel Xeon).", "r²SCAN+rVV10 relaxation of a molecule in the DFT code, with the learned potential PET-MAD choosing the steps, 4 runs (2 to 3 atoms): 9 to 19 s each on 8 vCPUs (AMD EPYC).", "r²SCAN+rVV10 single point of a molecule in the DFT code, with a search for lower electronic states, 4 runs (2 to 3 atoms): 13 to 16 s each on 8 vCPUs (AMD EPYC).", "r²SCAN+rVV10 search for saddles and their ends in the DFT code, with the learned potential PET-MAD choosing the steps (117 atoms): 675 s on 16 vCPUs (AMD EPYC).", "search for the lowest product with the learned potential PET-MAD and D3(BJ), 2 runs (114 to 117 atoms): 146 to 164 s each on 16 vCPUs (Intel Xeon).", "first guesses at the step's saddles with the learned potential PET-MAD and D3(BJ) (114 atoms): 387 s on 16 vCPUs (AMD EPYC).", "relaxations with a learned potential, and not DFT (111 atoms): 7 s on one shared H100.", "checks of the proposed structures with the learned potential PET-MAD and D3(BJ) (114 atoms): 42 s on 8 vCPUs (AMD EPYC).", "rev-vdW-DF2 single point of a molecule in the DFT code, with a search for lower electronic states, 4 runs (2 to 3 atoms): 9 to 12 s each on 8 vCPUs (AMD EPYC).", "RPBE single point of a molecule in the DFT code, with a search for lower electronic states, 4 runs (2 to 3 atoms): 6 to 7 s each on 8 vCPUs (AMD EPYC).", "HSE06-D3(BJ) single point of a molecule in the DFT code, with a search for lower electronic states, 4 runs (2 to 3 atoms): 10 to 14 s each on 8 vCPUs (AMD EPYC).", "ωB97M-V single point of a molecule in the DFT code, with a search for lower electronic states, 4 runs (2 to 3 atoms): 30 to 33 s each on 8 vCPUs (AMD EPYC).", "rev-vdW-DF2 single point, with a search for lower electronic states (112 atoms): 29 s on 16 vCPUs (AMD EPYC).", "RPBE single point, with a search for lower electronic states (112 atoms): 18 s on 16 vCPUs (AMD EPYC).", "HSE06-D3(BJ) single point, with a search for lower electronic states (112 atoms): 14 s on one H200.", "ωB97M-V single point, with a search for lower electronic states (112 atoms): 23 s on one H200.", "rev-vdW-DF2 single points on 4 structures in the DFT code, with a search for lower electronic states (117 atoms): 122 s on 16 vCPUs (AMD EPYC).", "RPBE single points on 4 structures in the DFT code, with a search for lower electronic states (117 atoms): 128 s on 16 vCPUs (AMD EPYC).", "HSE06-D3(BJ) single points on 4 structures in the DFT code, with a search for lower electronic states (117 atoms): 573 s on 16 vCPUs (AMD EPYC).", "ωB97M-V single points on 4 structures in the DFT code, with a search for lower electronic states (117 atoms): 2,925 s on 16 vCPUs (Intel Xeon).", "r²SCAN+rVV10 force constants by finite differences in the DFT code, 5 runs (111 to 117 atoms): 187 to 1,207 s each on 16 vCPUs (AMD EPYC, Intel Xeon).", "r²SCAN+rVV10 force constants by finite differences in the DFT code, 4 runs (2 to 3 atoms): 27 to 40 s each on 8 vCPUs (AMD EPYC).", "search for adsorbed complexes with the learned potential PET-MAD and D3(BJ), 2 runs (117 atoms): 653 to 1,541 s each on 16 vCPUs (AMD EPYC, Intel Xeon).", "single points of a molecule or a capped cluster in HSE06-D3(BJ), ωB97M-V, r²SCAN+rVV10, in a triple-zeta basis, in the DFT code, 9 runs (2 to 14 atoms): 2 to 14 s each on 8 vCPUs (AMD EPYC, Intel Xeon).", "CCSD(T) of a molecule or a capped cluster in a triple-zeta basis, with MP2 in a quadruple-zeta one, in the DFT code, 6 runs (2 to 9 atoms): 3 to 22 s each on 8 vCPUs (AMD EPYC).", "CCSD(T) of a molecule or a capped cluster in a triple-zeta basis, with MP2 in a quadruple-zeta one, in the DFT code, 3 runs (14 atoms): 21 to 91 s each on 16 vCPUs (AMD EPYC, Intel Xeon)."]}